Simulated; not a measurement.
{"formula": "MgSc2SnO6", "space_group": "R3", "property": "surface energy and band edges", "of": {"face": "(1 0 -1 1)", "terminations": ["O, with Sc at 0.38 Å, O at 0.83 Å and Sn at 1.28 Å beneath it as cut", "O, with Mg at 0.44 Å beneath it as cut"]}, "method": {"name": "r²SCAN on a slab", "program": "dft"}, "notes": ["The cut breaks 11.4 Sc–O (2.07 to 2.21 Å), 7.6 Mg–O (2.06 to 2.19 Å) and 3.8 Sn–O (2.13 Å) bonds per nm², for the two new faces together.", "The slab's two sides differ, so its energy and stress are their means, and any pair of numbers is in the order of the terminations.", "The slab is bare and stoichiometric. A learned potential (PET-OMat) chose its cut.", "The values leave out spin–orbit coupling.", "The remaining notes are on the crystal's structure and ground state.", "The gap in r²SCAN is typically 20 to 30% too narrow, by our tests."], "caution": "Some of these results are doubtful; see the notes after them.", "values": {"mean_surface_energy_J_per_m2": null, "ionisation_energy_eV": null, "electron_affinity_eV": null}, "structure": {"cell": {"a": 5.295, "c": 14.203}, "sites": [["Mg", "3a", 0, 0, 0], ["Sc", "3a", 0, 0, 0.2128], ["Sc", "3a", 0, 0, 0.7119], ["Sn", "3a", 0, 0, 0.5037], ["O", "9b", 0.0024, 0.704, 0.6043], ["O", "9b", 0.009, 0.3074, 0.1055]], "relaxed_in": "r²SCAN", "starting_structure": "a calculated one from the Alexandria database", "slab": {"atoms": 50, "thickness_A": 21.8, "surface_cell": {"a": 5.29, "b": 5.64, "gamma": 118.0}}}, "ground_state": {"method": "r²SCAN", "program": "dft", "energy_above_hull_meV_per_atom": 41, "magnetic_order": "none"}, "notes_on_the_results": {"notes": ["As cut, the slab has an electric field inside, from a polar cut or from charge that passes between its sides, and it wasn't relaxed. Another termination of this face needn't have one. Such a field tilts a slab's levels, and makes its energy depend on its thickness. So its figures are unreliable, and none is given as a value."], "on_the_method": {"known_error": "None applies, since it gives no value."}}, "run_times": {"this_property": ["The learned potential PET-OMat, first guess at the structure, which DFT may not use (10 atoms): 8 s on 4 vCPUs (Intel Xeon).", "The learned potential PET-OMat, screening and relaxations of candidate slabs, 6 runs (at most 128 atoms): from 1.7 min (1 face) to 8.1 min (14 faces) on 16 vCPUs (AMD EPYC), summing to 20 min.", "r²SCAN single point, 18 runs: from 18 s (50 atoms, 16 k-points, cell with vacuum) to 5.3 min (90 atoms, 55 k-points, cell with vacuum) on 16 vCPUs (Intel Xeon), summing to 28 min.", "r²SCAN single point, 7 runs: from 14 s (10 atoms, 96 k-points) to 49 s (40 atoms, 6 k-points, cell with vacuum) on 4 vCPUs (Intel Xeon), summing to 2.3 min.", "r²SCAN relaxation in a fixed cell, 2 runs (9 k-points, cell with vacuum): 50 s (40 atoms, 8 steps) and 62 s (60 atoms, 6 steps) on 16 vCPUs (Intel Xeon).", "r²SCAN single point with band energies (60 atoms, 12 k-points, bands at 29 k-points, cell with vacuum): 94 s on 16 vCPUs (Intel Xeon).", "r²SCAN single point with band energies (10 atoms, 4×4×4 k-mesh, bands at 1 k-point): 7 s on 4 vCPUs (Intel Xeon).", "HSE06 single point with band energies (10 atoms, 4×4×4 k-mesh, bands at 2 k-points): 17 s on 16 vCPUs (AMD EPYC).", "HSE06 single point (40 atoms, 6 k-points, cell with vacuum): 56 s on 16 vCPUs (AMD EPYC).", "Together these used 14 vCPU-hours.", "These runs were for 7 cuts of its faces together."]}}